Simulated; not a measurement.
{"formula": "GdUIr2", "space_group": "P2_1/m", "property": "Mössbauer parameters", "of": {"nucleus": "155Gd"}, "method": {"name": "r²SCAN", "program": "dft", "known_error": "In our tests its isomer shifts missed 17 measured ones by 0.02 mm/s on average, of a range of 0.7."}, "notes": ["The parameters are for atoms at rest. Velocities are for the γ ray of 86.5 keV. The coupling is eQVzz, for the ground level's tabulated quadrupole moment Q of +1270 mb (Stone, IAEA, INDC(NDS)-0833, 2021).", "The isomer shift is against a source in SmPd₃, from the density at the nucleus by a straight line that is fitted to the measured shifts of 17 sites. Thirteen of those sites are in closely related silicides, and none is in an oxide. In our tests on three metals, Vzz was 0.4 to 1.6 times the measured one.", "Spin–orbit coupling is left out, which can move the gradients at and beside Gd, U and Ir. In our tests it moved some heavy elements' by next to nothing, and Bi's in Bi₂Se₃ by over half.", "The gradients are those of the magnetic state, whose order, uneven filling of the orbitals or slight distortion can give a site a gradient or an asymmetry that the structure's symmetry forbids.", "The remaining notes are on the crystal's structure and ground state.", "A partly filled 5f shell has several states in r²SCAN, and a calculation can end in one that is up to 0.1 eV per atom above the lowest, with another gap and another ranking of the magnetic orders. In our tests, r²SCAN's volumes for metals with moments on uranium ran from 4% too small to 7% too large.", "DFT can miss strong correlation in the 5f bands of uranium, so the real states at the Fermi level may be quite different.", "r²SCAN can give a metal moments that are too large, or that the real one lacks, and can choose the wrong order."], "caution": "The crystal's structure or ground state is in some doubt; see the notes after the results.", "structure": {"cell": {"a": 5.836, "b": 4.081, "c": 7.619, "beta": 108.99}, "sites": [["Gd", "2e", 0.2249, 0.25, 0.434], ["U", "2e", 0.2167, 0.25, 0.9269], ["Ir", "2e", 0.6769, 0.25, 0.271], ["Ir", "2e", 0.6981, 0.25, 0.8201]], "relaxed_in": "r²SCAN", "starting_structure": "a guess, made by putting other elements into another crystal's structure, and relaxing or resizing it with learned potentials"}, "values": {"sites": {"Gd": {"isomer_shift_mm_per_s": 0.19, "quadrupole_coupling_mm_per_s": -0.83, "Vzz_1e21_V_per_m2": -1.89, "asymmetry": 0.28, "Vzz_axis": "at 44° to its shortest bond (to Ir)"}}}, "ground_state": {"method": "r²SCAN", "program": "dft", "energy_above_hull_meV_per_atom": 0, "magnetic_order": "ferromagnetic", "kind_of_order_is_decided_in_this_method": false}, "notes_on_the_results": {"notes": ["No hyperfine field is given, since in our tests at Eu and Gd its contact part was 3 to 8 times the whole measured field.", "The remaining notes are on the crystal's structure and ground state.", "The ground state's moments on uranium are the spins alone, without the orbital moments that spin–orbit coupling brings. The real moments on uranium, and their order, may be quite different, and in many such metals they vanish.", "The magnetic order is undecided, since the lowest states are too close to rank with confidence.", "Spin–orbit coupling takes the ground state's density of states at the Fermi level from 0.67 to 0.82 per eV per atom."]}, "run_times": {"this_property": ["r²SCAN single point with electric field gradients, 2 runs (8 atoms, spin-polarised): 6.1 min (1,056 k-points) and 11 min (2,288 k-points) on 16 vCPUs (Intel Xeon)."]}}